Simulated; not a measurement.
{"formula": "VFe4", "space_group": "P4_2/m", "property": "magnetic ground state among collinear orders", "method": {"name": "r²SCAN", "program": "dft", "known_error": "On metals of V to Ni other than oxides and halides in our tests, it told rightly whether a magnet has a net moment or is an antiferromagnet in 82 of 96, made strong magnets' net moments 14% too large on average, and gave moments to 13 of 22 that have no magnetic order. Its competing phases and elements may have used any of our builds. Put on one zero, their energies agreed within 0.13 meV per atom in nine of ten, but about one magnetic run in fifty ended in another state."}, "notes": ["The moments are spins alone, and a site's is that within a sphere whose radius is about 0.4 of its atom's shortest bond.", "A label such as Fe1 counts that element's sites, in the structure's order.", "Moments that are too large can reverse the polarisation's sign, as they do in iron.", "r²SCAN puts the magnetic metals Cr, Fe and Co too low in energy beside many of their compounds, so one that has been made can seem unstable, most of all where that element is among its competing phases.", "In our tests r²SCAN made most magnetic metals' net moments too large, a few by over half. A weak moment can be several times too large, and even a large one may not be real."], "caution": "Some of these results are doubtful; see the notes after them.", "values": {"magnetic_order": "ferrimagnetic", "kind_of_order_is_decided_in_this_method": true, "net_moment_μB_per_formula_unit": 7.6, "magnetisation_T": 1.49, "site_moments_μB": {"V": -1.72, "Fe1": 2.73, "Fe2": 2.53, "Fe3": 2.59, "Fe4": 2.51}, "spin_polarisation_at_fermi_level_percent": -3, "list_of_orders": [{"order": "the ground state's order (spins opposed in none of the Fe3–Fe4 pairs at 2.47 Å, all of the Fe2–V pairs at 2.47 Å, none of the Fe1–Fe4 pairs at 2.49 Å and none of the Fe3–Fe3 pairs at 2.87 Å)", "energy_meV_per_magnetic_atom": 0}, {"order": "spins opposed in none of the Fe3–Fe4 pairs at 2.47 Å, all of the Fe2–V pairs at 2.47 Å, half of the Fe1–Fe4 pairs at 2.49 Å and none of the Fe3–Fe3 pairs at 2.87 Å", "energy_meV_per_magnetic_atom": 85}, {"order": "spins opposed in half of the Fe3–Fe4 pairs at 2.47 Å, all of the Fe2–V pairs at 2.47 Å, none of the Fe1–Fe4 pairs at 2.49 Å and all of the Fe3–Fe3 pairs at 2.87 Å", "energy_meV_per_magnetic_atom": 150}, {"order": "spins opposed in all of the Fe3–Fe4 pairs at 2.47 Å, all of the Fe2–V pairs at 2.47 Å, half of the Fe1–Fe4 pairs at 2.49 Å and all of the Fe3–Fe3 pairs at 2.87 Å (0.8 μB on V)", "energy_meV_per_magnetic_atom": 220}]}, "structure": {"cell": {"a": 6.445, "c": 5.734}, "sites": [["V", "4j", 0.2043, 0.399, 0], ["Fe", "2a", 0, 0, 0], ["Fe", "2f", 0.5, 0.5, 0.25], ["Fe", "4j", 0.3981, 0.802, 0], ["Fe", "8k", 0.0979, 0.7001, 0.2508]], "relaxed_in": "r²SCAN", "starting_structure": "a calculated one from the Open Quantum Materials Database"}, "ground_state": {"method": "r²SCAN", "program": "dft", "energy_above_hull_meV_per_atom": 6}, "notes_on_the_results": {"notes": ["By their coarse meshes of k-points, the list's energies can be several meV off.", "The polarisation is averaged over about 0.1 eV, and is negative since it favours the minority spin.", "Spins are opposed in all of the Fe2–V pairs at 2.47 Å and in all of the Fe4–V pairs at 2.49 Å.", "This is the lowest state found from 80 collinear starts. The list's distances and energies, per V or Fe atom, are from rougher runs with fewer k-points, on the structure relaxed from parallel spins. Some spins of a parallel start turned over by themselves, so there is no relaxed parallel state to compare with. The list leaves out further states, from +151 up."]}}